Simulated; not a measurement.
{"step": "Ni(Cp)* + H* → Ni* + CpH*", "abbreviations": {"CpH": "cyclopentadiene, C5H6", "Cp": "cyclopentadienyl, C5H5"}, "face": "NiAl(100)", "about": "Part of a network of reactions for the thermal atomic layer deposition of NiAl on itself. The slab was cut from the crystal at rev-vdW-DF2's lattice (a = 2.881 Å), and is 8.6 Å thick, with its lowest 57% of atoms held and Al outermost. In rev-vdW-DF2 its surface energy is 26% above that of the lowest face that was tried, (110), at chemical potentials midway between those of the film's equilibria with its two neighbouring solids. In rev-vdW-DF2's tests of this slab with Cl, CO and an adatom, a finer k-mesh than the energies' moved an energy of adsorption by up to 0.02 eV (1.4%), a wider cell (where the site was the same) by 0.007 eV (0.4%), and more held layers by 0.03 eV (1.9%), where the percentages are of those energies' mean size.", "method": "Plane-wave PAW DFT in our DFT code. rev-vdW-DF2 made the structures and vibrations, from starts that learned potentials proposed, and r²SCAN+rVV10, optB88-vdW and RPBE are single points on those structures. optB88-vdW is close kin to rev-vdW-DF2, so their agreement shows little, and RPBE has no dispersion, so it binds large fragments too weakly. A star marks what is adsorbed. Each fragment is alone in its cell on a clean face, where a film that grows is crowded and rough. Energies are electronic, with no zero-point energy unless they say so. The slab is Al48Ni36, with its lowest 48 atoms held, in a cell of 1.00 nm² by 25 Å, with a dipole correction. Its k-mesh is 2×2 shifted for structures and 3×3 shifted for energies, which are extrapolated from a Gaussian smearing of 0.2 eV. Each energy had a search for lower electronic states. rev-vdW-DF2's also tested for a magnet, and the other methods have spin only where it found one. Wavenumbers are with the slab held still, so by the reduced mass the stretch of a bond to one of its atoms is too low, by up to about half where that atom is much the lighter. Reactants and products are each at their lowest found, and apart, from runs that aren't among those timed here. Atoms count as bonded within 1.22 times the sum of their covalent radii plus 0.1 Å, and hollows of different stacking aren't told apart.", "search": "The learned potential PET-MAD began 32 scans, and refined the lowest, which it also tried at 24 other places. Another learned potential climbed from 32 copies of the lowest tops. DFT tried 1 of the lowest paths, and a lower one may exist. Moves between sites and conformers are taken to be faster than the step. One calculator jumped between all these structures, which is the likely cause of any warning on its trajectory's energy.", "known_errors": ["Against 15 barriers of small molecules on Ru, Rh, Ir and NiAl, derived from measurements (three are those of functionals that match molecular beams, one of them RPBE), the mean absolute error was 0.41 eV (46% of the mean size) in rev-vdW-DF2, 0.50 (55%) in r²SCAN+rVV10, 0.35 (39%) in optB88-vdW and 0.16 (18%) in RPBE. On average rev-vdW-DF2 put the 7 from the gas 0.56 eV (77%) too low, the 5 splittings on the surface 0.29 eV (31%) too low and the 3 recombinations 0.28 eV (22%) too high. In rev-vdW-DF2, 29 differences between them of over 0.2 eV (0.87 on average) were 58% off, and 86% had the right sign. So rev-vdW-DF2 missed our pass mark (0.2 eV and 25%, with differences under 50% off and 85% right in sign). RPBE met it. Trends between faces are barely tested. No measured case had a halogen, a precursor or a large ligand, or was on Mo or a silicide.", "In all 26 whole reactions that were checked against tabulated enthalpies (of metal halides, carbonyls and RuO₄), all four methods put the way from the gaseous precursor to the film too far uphill, by a mean 1.6 to 1.9 eV a molecule (47% to 57% of the mean size). Their spread doesn't show this error, and how it's shared among the steps is unknown.", "A random 162 steps were searched again on PET-MAD alone, about three times as hard and from another seed. In rev-vdW-DF2 its top was over 0.1 eV lower (about 14% of a typical barrier) in 24, and that much higher in 11. Only 10 of the lower ones were converged saddles that lead to the products, and those were at most 0.5 eV lower.", "As a test of the program alone, VASP made r²SCAN+rVV10 single points on the same structures for 1099 steps of smaller fragments without spin. Its barriers differed from our DFT code's by a mean 0.004 eV (0.6% of their mean size), and by at most 0.03."], "outcome": "The top is a saddle that was converged on DFT's forces, with a negative curvature along its mode. DFT relaxations from its two sides gave the structures before and after it. Those could stop at 0.05 eV/Å, so either may be a shelf and no true minimum. It's the highest point of a path of several stages, not all of which DFT followed.", "top_above_the_reactants_eV": {"rev-vdW-DF2": 1.42, "r²SCAN+rVV10": 1.92, "optB88-vdW": 1.26, "RPBE": 1.58, "range": "0.66 eV, 43% of their mean size (0.66 eV without RPBE)"}, "reaction_energy_eV": {"rev-vdW-DF2": 0.09, "r²SCAN+rVV10": 0.48, "optB88-vdW": -0.05, "RPBE": 0.24, "range": "0.53 eV, 247% of their mean size (0.53 eV without RPBE)", "signs": "differ"}, "rates": {"about": "By transition-state theory, at kT/h over the highest in free energy of the top and the two sides, with no tunnelling, diffusion or count of equivalent paths. Where two fragments meet, a constant is per site, and is to be multiplied by both coverages. The adsorbate's atoms vibrate harmonically on a rigid slab, with imaginary modes and those under 50 cm⁻¹ raised to that, which understates the entropy of what is loosely bound.", "°C": [200, 300, 400], "forward": {"rev-vdW-DF2_zero_point_change_to_the_top_eV": 0.05, "rev-vdW-DF2_prefactor_over_the_top_at_300_°C_per_s": "5.9e+10", "log10_rate_constant_per_s": {"rev-vdW-DF2": [-4.8, -2.2, -0.3], "r²SCAN+rVV10": [-10.1, -6.6, -4.0], "optB88-vdW": [-3.1, -0.8, 0.9], "RPBE": [-6.6, -3.6, -1.5], "range": [7.0, 5.8, 4.9], "range_without_RPBE": [7.0, 5.8, 4.9]}}, "backward": {"rev-vdW-DF2_zero_point_change_to_the_top_eV": -0.01, "rev-vdW-DF2_prefactor_over_the_top_at_300_°C_per_s": "3.7e+12", "log10_rate_constant_per_s": {"rev-vdW-DF2": [-1.5, 1.0, 2.7], "r²SCAN+rVV10": [-2.6, 0.1, 1.9], "optB88-vdW": [-1.2, 1.2, 2.9], "RPBE": [-1.6, 0.9, 2.6], "range": [1.4, 1.1, 1.0], "range_without_RPBE": [1.4, 1.1, 1.0]}}}, "in_rev-vdW-DF2": {"apart": {"Ni(Cp)*": "Ni to 4 Al and 1 Ni", "H*": "H to 1 Al", "Ni*": "Ni to 4 Al", "CpH*": "C to 1 Al (×4)"}, "along_the_path": {"before": {"eV_against_the_top_on_the_structures_mesh": -1.05, "parting_Ni1–C4_Å": 2.12, "forming_C8–H12_Å": 1.1, "bonded": "Ni to 4 Al and 1 Ni; C to 1 Al (×4)"}, "top": {"eV_against_the_top_on_the_structures_mesh": 0.0, "parting_Ni1–C4_Å": 3.57, "forming_C8–H12_Å": 1.11, "bonded": "Ni to 2 Al; C to 1 Al (×4)"}, "after": {"eV_against_the_top_on_the_structures_mesh": -1.21, "parting_Ni1–C4_Å": 5.2, "forming_C8–H12_Å": 1.11, "bonded": "Ni to 4 Al; C to 1 Al (×4)"}}, "at_the_top": {"bonds_to_the_slab_Å": {"Ni1–Al(s)": [2.26, 2.26], "C2–Al(s)": [2.03], "C4–Al(s)": [2.03], "C6–Al(s)": [2.03], "C10–Al(s)": [2.03]}, "own_bonds_Å": {"C2–C4": 1.57, "C4–C6": 1.56, "C6–C8": 1.53, "C2–C10": 1.56, "C8–C10": 1.53}, "bader_charge_e": -3.56, "bader_charges_e": {"Ni1": -1.01, "C2": -0.62, "C4": -0.62, "C6": -0.6, "C8": 0.04, "C10": -0.6}, "work_function_eV": {"clean": 4.22, "with_it": 4.28}, "largest_move_of_a_slab_atom_Å": 0.18, "wavenumbers_cm-1": "69i 153 155 170 200 206 283 384 427 519 533 656 664 792 844 868 895 930 938 987 989 1004 1015 1106 1143 1143 1188 1215 1246 1428 2849 2880 2902 2905 2938 2942", "structure_Å": "Ni1 0.00 0.00 1.74; C2 2.46 -2.58 1.89; H3 1.76 -2.57 2.75; C4 3.33 -1.28 1.89; H5 3.05 -0.63 2.75; C6 4.80 -1.77 2.02; H7 5.43 -1.04 2.57; C8 4.69 -3.13 2.71; H9 4.49 -2.99 3.80; C10 3.48 -3.76 2.02; H11 3.05 -4.61 2.57; H12 5.61 -3.74 2.63; Al(s) 0.63 1.30 0.00; Al(s) -0.96 -1.08 0.00; Al(s) 1.47 -2.69 0.12; Al(s) 3.05 -0.32 0.12; Al(s) 5.48 -1.91 0.11; Al(s) 3.87 -4.32 0.11"}}, "run_times": ["a search for a fragment's poses with the learned potential PET-MAD (95 atoms): 946 s on 16 vCPUs (Intel Xeon).", "a search for a step's saddles with the learned potential PET-MAD (96 atoms): 2,051 s on 16 vCPUs (AMD EPYC).", "rev-vdW-DF2 search for a saddle and its ends in our DFT code, with the learned potential PET-MAD choosing the steps (96 atoms): 423 s on 16 vCPUs (Intel Xeon).", "rev-vdW-DF2 relaxation of a slab in our DFT code (84 atoms): 53 s on 16 vCPUs (Intel Xeon).", "rev-vdW-DF2 single point on a slab in our DFT code, with a search for lower electronic states, 3 runs (84 to 96 atoms): 25 to 516 s each on 16 vCPUs (AMD EPYC, Intel Xeon).", "r²SCAN+rVV10 single point on a slab in our DFT code, with a search for lower electronic states, 2 runs (84 to 96 atoms): 187 to 214 s each on 16 vCPUs (Intel Xeon).", "optB88-vdW single point on a slab in our DFT code, with a search for lower electronic states, 2 runs (84 to 96 atoms): 37 s each on 16 vCPUs (AMD EPYC).", "RPBE single point on a slab in our DFT code, with a search for lower electronic states, 2 runs (84 to 96 atoms): 32 to 58 s each on 16 vCPUs (AMD EPYC, Intel Xeon).", "searches for saddles and their ends with a learned potential, and not DFT (96 atoms): 28 s on one shared H100.", "rev-vdW-DF2 force constants of an adsorbate by finite differences in our DFT code, 2 runs (96 atoms): 615 to 1,438 s each on 16 vCPUs (AMD EPYC, Intel Xeon)."]}